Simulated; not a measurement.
{"formula": "CdGa4Sb4Se", "space_group": "R3m", "property": "point defect", "of": {"defect": "Ga vacancy", "site": ["Ga", "3a", 0, 0, 0.3986]}, "method": {"name": "r²SCAN+rVV10 supercell at one k-point, searched from several starting structures in PBEsol, corrected for its size, and set against HSE06's band edges", "program": "VASP 6.6.1, with our DFT code for the band edges and the permittivity, and pydefect 0.10.1 for the correction", "known_error": "This sort of defect wasn't checked systematically, but donors' levels deeper than 0.1 eV were 0.4 eV from measured ones on average, and anion vacancies' 0.6 eV, and localised holes were up to 0.8 eV too deep; formation energies were 0.5 eV off for Schottky and Frenkel pairs, nearly all in halides, and a like calculation of neutral oxygen vacancies was 0.8 eV off."}, "notes": ["At a charge of −1 or above, the vacancy's holes can bond the anions around it in many ways. So further starting structures brought those anions together, or moved one towards the empty site. The most promising new structures, if any, were also relaxed in r²SCAN+rVV10, and count where it finds them clearly lower. A still lower one isn't ruled out.", "The remaining notes are on the crystal's structure and ground state.", "The ground state's two gaps alone don't show whether spin–orbit coupling has inverted the bands.", "With spin–orbit coupling a gap in r²SCAN+rVV10 is usually too narrow, unless the bands are inverted, so it needn't be nearer the real one than the gap without."], "caution": "Some of these results are doubtful; see the notes after them.", "structure": {"cell": {"a": 4.312, "c": 53.007}, "sites": [["Cd", "3a", 0, 0, 0], ["Ga", "3a", 0, 0, 0.1981], ["Ga", "3a", 0, 0, 0.3986], ["Ga", "3a", 0, 0, 0.5979], ["Ga", "3a", 0, 0, 0.7982], ["Sb", "3a", 0, 0, 0.1481], ["Sb", "3a", 0, 0, 0.5479], ["Sb", "3a", 0, 0, 0.7481], ["Sb", "3a", 0, 0, 0.9478], ["Se", "3a", 0, 0, 0.3526]], "relaxed_in": "r²SCAN+rVV10", "starting_structure": "a calculated one, made by putting other elements into a structure from the Materials Project or the Crystallography Open Database and relaxing it with the learned potential PET-OMat"}, "values": {"host_band_gap_eV": 0.8, "stable_charges": [-1, -2, -3], "further_charges_may_be_stable": true, "transition_levels": [{"charges": "-1/-2", "above_valence_band_eV": null, "below_conduction_band_eV": null}, {"charges": "-2/-3", "above_valence_band_eV": 0.77, "below_conduction_band_eV": 0.03, "kind": "hole localised at the defect"}], "formation_energy_with_fermi_level_at_valence_band_top_eV": {"-1": null, "-2": 1.94, "-3": 2.71}, "formation_energy_with_fermi_level_in_mid_gap_eV": 1.15, "growth_for_these_energies": {"favours_the_defect": "most", "chemical_potentials_from_elements_at_0_K_eV": {"Ga": -0.41}, "in_equilibrium_with": ["the phases into which the crystal would decompose, in its place", "elemental Sb", "solid GaSb from the Materials Project"]}, "opposite_growth": {"chemical_potentials_from_elements_at_0_K_eV": {"Ga": 0.0}, "in_equilibrium_with": ["the phases into which the crystal would decompose, in its place", "elemental Ga"], "adds_to_formation_energy_eV": 0.41}, "unpaired_electrons": {"-2": 1, "-3": 0}}, "ground_state": {"method": "r²SCAN+rVV10", "program": "our DFT code", "energy_above_hull_meV_per_atom": 7, "magnetic_order": "none"}, "notes_on_the_results": {"notes": ["Charges from +1 to −3 were calculated, in a supercell of 70 atoms whose images lie 11.4 Å apart. There, at one mean-value k-point, away from Γ, VASP relaxed 23 defect structures with PBEsol, and then, with r²SCAN+rVV10, the best at each charge that the defect held. A relaxation stops, often at its first step in the second functional, once it is predicted to gain under 4 meV more in the first or 8 meV in the second, and that gain is counted. One that runs out of steps may have up to 50 meV left. The size correction (after Kumagai and Oba) uses a static permittivity of 13.3, from our DFT code's perturbation theory with r²SCAN. That functional gives this crystal a direct gap of only 0.47 eV, so the permittivity is a rough one, from a coarse k-mesh that avoids the points of high symmetry. Of three sites it is on the one that is lowest at a charge of −3, by 0.15 and 0.79 eV in PBEsol. Its other charges were started only there, and on another site its levels may differ. Of the four sites that Ga has, only three were calculated.", "Aligned by the mean electrostatic potential, HSE06's valence-band top lies 0.13 eV below r²SCAN+rVV10's, and its conduction-band bottom 0.22 eV above r²SCAN+rVV10's, whose gap is 0.44 eV with the supercell's settings. These values leave out spin–orbit coupling, which narrows the ground state's gap by 0.21 eV. Unless it is said below, a deep level stays put while those edges move, so its depth changes by that edge's shift.", "The level (−1/−2) isn't given: a further hole may well be held like the one before it, but this method can't show how deeply. At the level (−2/−3) the hole is localised on and around one Sb (one with 3 Ga neighbours). Its energy is taken from the orbital that it empties, in the distorted cell with that orbital filled, since r²SCAN would spread it out, and moves with the valence-band top from r²SCAN to HSE06. In our tests holes that spread this far over their neighbours came out 0.2 to 0.3 eV too deep in a cell of the usual size. It isn't known whether the defect can turn positive.", "At a charge of −3, its nearest Se (at first 2.44 Å away) moves about 0.15 Å inwards, and its 3 nearest Sb (at first 2.63 Å away) move about 0.35 Å inwards. At a charge of −2 the defect has the localised hole. 22% of its orbital is on one Sb, with 24% in all on three more Sb, up to 4.6 Å away. The first Sb's 3 bonds to Ga, of 2.63 to 2.66 Å, lengthen by between 0.00 and 0.03 Å.", "These energies put the crystal 7 meV per atom above its competing phases of other formulas, which is within the functional's error, so it is taken as level with them, which narrows the chemical potentials' range or fixes them.", "These further numbers aren't settled. By r²SCAN+rVV10's own states, at +1, −1, −2 and −3, without the trapped one, (−1/−2) lies 0.03 eV above the valence-band top. A carrier in a wide orbital is counted from its band edge there, and moves with it from r²SCAN to HSE06. The energy of so spread a hole depends on the cell. At its one k-point, the perfect crystal's highest filled level lies 0.28 eV below the valence-band top.", "Whether a charge more positive than −1 is stable isn't known, since that turns on an energy that this method can't give.", "These numbers aren't settled, and are only for information. With the Fermi level at the valence-band top, the formation energy came out at 3.18 eV at a charge of +1, 1.80 eV or less at 0 and 1.83 eV or less at −1. A bound isn't a run's energy, but that of the next charge with a weakly bound carrier added.", "The level (−2/−3) lies so near the conduction-band bottom that the charge −3 may not be stable.", "The remaining notes are on the crystal's structure and ground state.", "In r²SCAN+rVV10, a gap as narrow as this crystal's is often half the real one, or less."]}, "run_times": {"this_property": ["Our DFT code, r²SCAN single point, 2 runs (10 atoms): 5 s (49 k-points) and 10 s (169 k-points) on 4 vCPUs (AMD EPYC 9R45).", "Our DFT code, r²SCAN single point with band energies, 2 runs (10 atoms, 100 k-points): 11 s (bands at 20 k-points) and 19 s (bands at 55 k-points) on 4 vCPUs.", "Our DFT code, HSE06 single point with band energies (10 atoms, 64 k-points, bands at 3 k-points): 2.7 min on 16 vCPUs (AMD EPYC).", "Our DFT code, r²SCAN single point with band energies (10 atoms, 100 k-points, bands at 4 k-points): 11 s on 4 vCPUs (AMD EPYC).", "Our DFT code, r²SCAN DFPT permittivity and Born charges with their ground state (10 atoms, 25 k-points): 5.5 min on 4 vCPUs (AMD EPYC).", "Our DFT code, r²SCAN DFPT Γ-point phonons with their ground state (10 atoms, 25 k-points): 6.0 min on 16 vCPUs (AMD EPYC).", "pydefect, finite-size charge corrections, 30 runs: 2 to 5 s each on 4 vCPUs, summing to 86 s.", "Its runs, timed or not, include those on the perfect crystal, and any on an element, but not those behind its hull of competing phases."]}}